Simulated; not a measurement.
{"formula": "Co7(HPO4)4(PO4)2", "space_group": "P-1", "property": "effective masses", "method": {"name": "r²SCAN+U without spin–orbit coupling or phonons, as the bare bands' conductivity masses, averaged over each edge's carriers at 300 K", "program": "The DFT code and BoltzTraP2 26.3.1"}, "notes": ["A carrier's mass is the harmonic mean over directions.", "The distance to the next band is the least at one k-point, among the states within 0.1 eV of the edge.", "The moments are held in their order, which a real crystal may have lost at 300 K. Another order, even of nearly the same energy, can halve or double a heavy mass.", "Values are capped at 50 mₑ. A heavier mass is only rough, and the interpolation's noise can make it far too light.", "These masses can depend strongly on the U, and with the same U two codes differed by a quarter in one of our tests. Real carriers in such a crystal may hop as small polarons, which are left out.", "The remaining notes are on the crystal's structure and ground state.", "In our tests on oxides, the gap in r²SCAN with a U missed measured ones by 0.5 eV on average, and was about as often too wide as too narrow.", "r²SCAN+U can choose the wrong magnetic order, or give one to a crystal that really has none."], "caution": "Some of these results are doubtful; see the notes after them.", "structure": {"cell": {"a": 6.472, "b": 7.876, "c": 9.513, "alpha": 104.54, "beta": 109.31, "gamma": 101.13}, "sites": [["Co", "1a", 0, 0, 0], ["Co", "2i", 0.0522, 0.7128, 0.5136], ["Co", "2i", 0.2881, 0.8135, 0.2862], ["Co", "2i", 0.3867, 0.4594, 0.1098], ["H", "2i", 0.1789, 0.8742, 0.8089], ["H", "2i", 0.371, 0.4201, 0.5619], ["P", "2i", 0.0843, 0.5799, 0.827], ["P", "2i", 0.2262, 0.1445, 0.7794], ["P", "2i", 0.4115, 0.2316, 0.3722], ["O", "2i", 0.0158, 0.1701, 0.6635], ["O", "2i", 0.0522, 0.5435, 0.653], ["O", "2i", 0.1075, 0.7835, 0.9038], ["O", "2i", 0.1264, 0.543, 0.1658], ["O", "2i", 0.207, 0.9323, 0.727], ["O", "2i", 0.2249, 0.1868, 0.9466], ["O", "2i", 0.2585, 0.0509, 0.2388], ["O", "2i", 0.274, 0.2961, 0.4768], ["O", "2i", 0.3025, 0.5355, 0.9119], ["O", "2i", 0.3794, 0.7966, 0.5109], ["O", "2i", 0.4492, 0.2435, 0.7732], ["O", "2i", 0.4795, 0.3855, 0.3121]], "relaxed_in": "r²SCAN+U (U = 2.3 eV on Co)", "starting_structure": "a measured one from the Crystallography Open Database"}, "values": {"electron_mass_mₑ": "over 50", "electron_masses_by_direction_mₑ": {"at 12° from the normal to the ac plane": "over 50", "at 19° from c": "over 50", "at 32° from [1−11]": "over 50"}, "electron_density_of_states_mass_mₑ": 19, "effective_density_of_conduction_states_at_300_K_per_cm3": 2e+21, "distance_to_the_next_conduction_band_of_its_spin_eV": 0.08, "hole_mass_mₑ": 12, "hole_masses_by_direction_mₑ": {"at 12° from [110]": 8.1, "at 19° from the normal to the ab plane": 11, "at 25° from [1−10]": 29}, "hole_density_of_states_mass_mₑ": 6.5, "effective_density_of_valence_states_at_300_K_per_cm3": 4.1e+20, "distance_to_the_next_valence_band_of_its_spin_eV": 0.01}, "ground_state": {"method": "r²SCAN+U", "program": "dft", "energy_above_hull_meV_per_atom": 0, "magnetic_order": "antiferromagnetic"}, "notes_on_the_results": {"notes": ["Electrons: 390 mₑ at 12° from the normal to the ac plane, 2200 at 19° from c and 8500 at 32° from [1−11], with a harmonic mean of 960. Their density-of-states mass, with all bands and valleys, is 18.7 mₑ. At the edge's own wavevector, the next band of its spin lies 0.11 eV higher. Among the states within 0.1 eV of the edge, that vertical distance falls to about 0.08 eV.", "The magnetic cell is twice as large as the crystal's primitive cell. That folds the bands, so the next band can be the same one, brought from another wavevector."], "on_the_method": {"known_error": "We have no test on magnets or on bands as narrow as its electrons' and holes', whose masses depend strongly on the functional and the U, and whose real carriers often hop as small polarons."}}, "run_times": {"this_property": ["r²SCAN+U single point with band energies, 7 runs (82 atoms, 48 k-points, spin-polarised): from 74 s (bands at 1 k-point) to 6.9 min (bands at 160 k-points) on 16 vCPUs (AMD EPYC), summing to 35 min.", "BoltzTraP2, band interpolation and Boltzmann transport (82 atoms, 38 bands, 139 irreducible k-points): 7 s on 4 vCPUs (Intel Xeon).", "Together these used 9.2 vCPU-hours."]}}